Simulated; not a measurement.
{"formula": "SrZnOSe", "space_group": "Cmc2_1", "property": "infrared spectrum", "method": {"name": "r²SCAN, from the harmonic vibrations at Γ and the Born charges", "program": "dft", "known_error": "In our tests of r²SCAN on 200 measured infrared and Raman lines of 41 crystals, half of the frequencies were within 1.6% and nine in ten within 7%, soft ones worst, but no intensity was compared with a measurement."}, "notes": ["By symmetry, the optical modes are 4A2, seen in Raman spectra alone; and 7A1 + 3B1 + 7B2, seen in both Raman and infrared spectra.", "Only a few kinds of bond are examined in naming a mode's motion, so it may also stretch others.", "The lines are at their harmonic, transverse frequencies. Stability away from Γ wasn't calculated. Intensities are areas, averaged over directions and for a mole of the formula as it's written. A relative one has the largest as 100, and is null where symmetry forbids the line. Brackets give the direction of the field that is absorbed. Only the main shares of the kinetic energy are given.", "The remaining notes are on the crystal's structure and ground state.", "The gap in r²SCAN is typically 20 to 30% too narrow, by our tests."], "caution": "The crystal's structure or ground state is in some doubt; see the notes after the results.", "structure": {"cell": {"a": 4.055, "b": 13.526, "c": 6.13}, "sites": [["Sr", "4a", 0, 0.1484, 0], ["Zn", "4a", 0, 0.4393, 0.0967], ["O", "4a", 0, 0.4432, 0.4184], ["Se", "4a", 0, 0.1629, 0.4999]], "relaxed_in": "r²SCAN", "starting_structure": "a calculated one from the Open Quantum Materials Database"}, "values": {"infrared_active_lines": 17, "strongest_line_cm-1": 334, "its_intensity_km_per_mol": 360, "total_intensity_km_per_mol": 1680, "highest_polar_longitudinal_frequency_cm-1": 579, "lines": [{"frequency_cm-1": 46, "symmetry": "A1 (∥ c)", "relative_intensity": 0, "raman_active": true, "kinetic_energy": "Sr 39%, Se 30%, Zn 26%"}, {"frequency_cm-1": 78, "symmetry": "B2 (∥ b)", "relative_intensity": 2, "raman_active": true, "kinetic_energy": "Sr 49%, Se 44%"}, {"frequency_cm-1": 84, "symmetry": "A2", "relative_intensity": null, "raman_active": true, "kinetic_energy": "Sr 58%, Se 22%, Zn 15%"}, {"frequency_cm-1": 92, "symmetry": "A2", "relative_intensity": null, "raman_active": true, "kinetic_energy": "Zn 36%, Sr 33%, Se 28%"}, {"frequency_cm-1": 116, "symmetry": "B1 (∥ a)", "relative_intensity": 8, "raman_active": true, "kinetic_energy": "Sr 58%, Se 26%, Zn 15%"}, {"frequency_cm-1": 120, "symmetry": "B2 (∥ b)", "relative_intensity": 21, "raman_active": true, "kinetic_energy": "Sr 52%, Se 37%"}, {"frequency_cm-1": 125, "symmetry": "A1 (∥ c)", "relative_intensity": 0, "raman_active": true, "kinetic_energy": "Sr 48%, Se 35%, Zn 15%"}, {"frequency_cm-1": 136, "symmetry": "A1 (∥ c)", "relative_intensity": 0, "raman_active": true, "kinetic_energy": "Zn 44%, Se 31%, Sr 19%"}, {"frequency_cm-1": 156, "symmetry": "B1 (∥ a)", "relative_intensity": 48, "raman_active": true, "kinetic_energy": "Zn 58%, Se 41%"}, {"frequency_cm-1": 158, "symmetry": "B2 (∥ b)", "relative_intensity": 6, "raman_active": true, "kinetic_energy": "Zn 49%, Se 26%, Sr 24%"}, {"frequency_cm-1": 160, "symmetry": "A2", "relative_intensity": null, "raman_active": true, "kinetic_energy": "Se 50%, Zn 49%"}, {"frequency_cm-1": 175, "symmetry": "A1 (∥ c)", "relative_intensity": 26, "raman_active": true, "kinetic_energy": "Se 49%, Sr 46%"}, {"frequency_cm-1": 184, "symmetry": "B2 (∥ b)", "relative_intensity": 5, "raman_active": true, "kinetic_energy": "Se 59%, Sr 21%, Zn 19%"}, {"frequency_cm-1": 201, "symmetry": "A1 (∥ c)", "relative_intensity": 6, "raman_active": true, "kinetic_energy": "Zn 66%, Se 22%"}, {"frequency_cm-1": 218, "symmetry": "B2 (∥ b)", "relative_intensity": 6, "raman_active": true, "kinetic_energy": "Zn 70%, Sr 18%"}, {"frequency_cm-1": 326, "symmetry": "A2", "relative_intensity": null, "raman_active": true, "kinetic_energy": "O 91%"}, {"frequency_cm-1": 334, "symmetry": "B1 (∥ a)", "relative_intensity": 100, "raman_active": true, "kinetic_energy": "O 92%"}, {"frequency_cm-1": 352, "symmetry": "A1 (∥ c)", "relative_intensity": 49, "raman_active": true, "kinetic_energy": "O 91%"}, {"frequency_cm-1": 407, "symmetry": "B2 (∥ b)", "relative_intensity": 51, "raman_active": true, "kinetic_energy": "O 83%, Zn 16%", "motion": "stretches Zn–O"}, {"frequency_cm-1": 512, "symmetry": "A1 (∥ c)", "relative_intensity": 68, "raman_active": true, "kinetic_energy": "O 89%", "motion": "stretches Zn–O"}, {"frequency_cm-1": 540, "symmetry": "B2 (∥ b)", "relative_intensity": 69, "raman_active": true, "kinetic_energy": "O 95%", "motion": "stretches Zn–O"}]}, "ground_state": {"method": "r²SCAN", "program": "dft", "energy_above_hull_meV_per_atom": 21, "magnetic_order": "none"}, "notes_on_the_results": {"notes": ["The Born charges, as means over directions and each element's atoms, are 2.47 for Sr, 2.07 for Zn, −2.43 for O and −2.10 for Se. A line's dipole needn't follow from the mean Born charges, since their principal values run from −2.96 to −2.03 for O and from −2.59 to −1.76 for Se.", "The remaining notes are on the crystal's structure and ground state.", "Another structure of this formula, one from OQMD in space group P6_3mc, lies 21 meV per atom below the crystal."]}, "run_times": {"this_property": ["r²SCAN DFPT Γ-point phonons, permittivity and Born charges with their ground state (8 atoms, 120 k-points, further k-points of its own for the field's response): 77 s on 16 vCPUs (Intel Xeon)."]}}